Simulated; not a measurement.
{"material": "CuPd(110) on Ca-ended CaSnO₃(010) (orthorhombic perovskite structure)", "family": "metal films on oxides and halides", "design": {"metal": "CuPd(110)", "substrate": "CaSnO3(010):Ca"}, "interface": "CuPd(110) on Ca-ended CaSnO₃(010) (orthorhombic perovskite structure)", "metal_structure": "caesium chloride", "model": "A clean film on a clean face, at 0 K. It is strained to a common cell with at least six of its atoms to a layer, and never to a smaller one or a multiple of that, even where the two lattices match, so it usually meets the face at many different sites. The work of adhesion is the work to part them, or twice the metal's surface energy if that is less. The contact angle follows from it by the Young–Dupré equation.", "method": "r²SCAN+rVV10 with PAW at 450 eV, in the DFT code. The learned potential PET-MAD searched for the face's reconstruction and the film's placing, and DFT relaxed the lowest that it found, with the ceramic's lower half held and the film's outer layers rigid. There is no dipole correction. Each material's crystal and surface energy, and an insulator's band edges, were calculated once beforehand, and aren't among this design's timed runs.", "check_against_measurements": {"summary": "The work of adhesion was compared with published wetting, mostly read at second hand (Harding 1970, Ogino 1973, Li 1992, Gladkikh 2015, and others). Nearly all is of liquid drops, whose works were divided by 0.78, the median ratio of the liquids' measured tensions to the calculated surface energies. On 46 pairs, changes were 0.73 J/m² off, against 0.84 for predicting none, but changes of substrate alone were no better than predicting none, and Fe, Co and Ni on silica came out about 1 J/m² too low. So the least change is supported only for a change of metal. A single contact angle, fitted to all pairs, does better, at 0.60. Pairs that reacted in the laboratory were left out, though some are allowed here, such as Ti on MgO. The angle was not scored, and the height and the barrier are unchecked. Three pairs that were found later, on Y₂O₃ and BaTiO₃, were missed by 0.4 to 0.6 J/m², and leave those figures nearly as they are. Only 16 of the listed crystals were compared, so the rest are unchecked, as are films of Sb, Bi and compounds.", "properties": {"work of adhesion": {"bar": "missed, with an error in a change of 0.73 J/m² where at most 0.45 was allowed, and 73% of signs right where 80% were needed", "least_change_taken_as_resolved": "0.8 J/m²"}}, "failed": {"a work of adhesion's change between two substrates": "an error in a change of 0.68 J/m², against a bar of 0.45 and 0.60 for predicting no change"}}, "known_limit": "The work to part is the strained film's, while the metal's surface energy is the unstrained one. The contact angle, the cap on the work of adhesion and any interface energy therefore mix the two, and may be biased where the strain changes the film's area by over 5%, as it does in this cell. The size of that bias wasn't calculated.", "warnings": ["This face's ending names its highest atoms, or an ionic crystal's highest cation, which needn't make up its whole outer plane.", "The film is perfectly ordered, and none of its elements is let gather at a face. Its contact angle is only formal."], "work_of_adhesion_J_per_m2": 1.1, "work_to_part_J_per_m2": 1.1, "work_to_part_before_sides_relax_J_per_m2": 1.39, "work_to_part_by_PET_MAD_J_per_m2": 0.75, "contact_angle_degrees": 116, "metal_surface_energy_J_per_m2": 1.95, "ceramic_surface_energy_mean_of_both_faces_J_per_m2": 1.57, "first_layer_above_highest_ceramic_atom_angstrom": 2.39, "first_layer_to_nearest_ceramic_atom": {"Cu–Ca": {"least_angstrom": 2.86, "mean_angstrom": 3.05}, "Cu–O": {"least_angstrom": 1.97, "mean_angstrom": 2.93}, "Cu–Sn": {"least_angstrom": 3.87, "mean_angstrom": 4.66}, "Pd–Ca": {"least_angstrom": 2.89, "mean_angstrom": 3.04}, "Pd–O": {"least_angstrom": 2.27, "mean_angstrom": 2.87}, "Pd–Sn": {"least_angstrom": 4.24, "mean_angstrom": 4.65}}, "in_the_top_angstrom_of_a_cell_of_the_bare_face": "2 O and 2 Ca", "area_angstrom2": 93.5, "film_principal_strains": [-0.017, -0.0441], "angle_as_laid_between_film_shortest_in_plane_bond_and_face_shortest_repeat_degrees": 34.5, "k_mesh": [5, 2, 1], "electron_barrier_with_HSE06_edges_eV": 1.1, "ceramic_HSE06_gap_on_its_mesh_eV": 4.28, "barrier_range_over_the_middle_atoms_eV": 0.21, "barrier_definition": "The bulk's HSE06 conduction edge, lined up on the electrostatic potential at the slab's middle atoms, less the slab's r²SCAN+rVV10 Fermi level. The range is the span of those atoms' line-ups. That span is between single sites of a thin, relaxed slab, and isn't the mean's error. In 173 test designs the innermost atoms alone moved the mean by at most about 0.25 eV.", "bulk_HSE06_and_r2SCAN_edges_seconds_on_16_CPUs": 194, "crystals": ["CaSnO₃ is indexed in Pnma, with a = 5.670 Å, b = 7.870 Å, c = 5.498 Å, as DFT relaxed it. It started from the Crystallography Open Database's entry 9015404, which PET-MAD relaxed first.", "CuPd is indexed in Pm-3m, with a = 2.966 Å, as DFT relaxed it. It started from the Crystallography Open Database's entry 9008813, which PET-MAD relaxed first."], "structure_relaxed_by_PET_MAD": {"cell_angstrom": [[0.0, 5.67, 0.0], [-16.493, 0.0, 0.0], [0.0, 0.0, 34.174]], "elements": ["Ca", "Ca", "Ca", "Ca", "Ca", "Ca", "O", "O", "O", "O", "O", "O", "O", "O", "O", "O", "O", "O", "Sn", "Sn", "Sn", "Sn", "Sn", "Sn", "O", "O", "O", "O", "O", "O", "Ca", "Ca", "Ca", "Ca", "Ca", "Ca", "O", "O", "O", "O", "O", "O", "O", "O", "O", "O", "O", "O", "Sn", "Sn", "Sn", "Sn", "Sn", "Sn", "O", "O", "O", "O", "O", "O", "Ca", "Ca", "Ca", "Ca", "Ca", "Ca", "O", "O", "O", "O", "O", "O", "O", "O", "O", "O", "O", "O", "Sn", "Sn", "Sn", "Sn", "Sn", "Sn", "O", "O", "O", "O", "O", "O", "Ca", "Ca", "Ca", "Ca", "Ca", "Ca", "O", "O", "O", "O", "O", "O", "O", "O", "O", "O", "O", "O", "Sn", "Sn", "Sn", "Sn", "Sn", "Sn", "O", "O", "O", "O", "O", "O", "Pd", "Pd", "Pd", "Pd", "Pd", "Pd", "Pd", "Pd", "Cu", "Cu", "Cu", "Cu", "Cu", "Cu", "Cu", "Cu", "Pd", "Pd", "Pd", "Pd", "Pd", "Pd", "Pd", "Pd", "Cu", "Cu", "Cu", "Cu", "Cu", "Cu", "Cu", "Cu", "Pd", "Pd", "Pd", "Pd", "Pd", "Pd", "Pd", "Pd", "Cu", "Cu", "Cu", "Cu", "Cu", "Cu", "Cu", "Cu", "Pd", "Pd", "Pd", "Pd", "Pd", "Pd", "Pd", "Pd", "Cu", "Cu", "Cu", "Cu", "Cu", "Cu", "Cu", "Cu"], "positions_angstrom": [[-8.364, 5.345, 19.53], [-2.686, 5.319, 19.608], [-13.672, 5.376, 19.529], [-10.983, 2.509, 19.534], [-5.624, 2.485, 19.605], [0.051, 2.527, 19.555], [-7.859, 3.064, 19.748], [-2.183, 3.012, 19.747], [-13.171, 3.114, 19.726], [-6.124, 0.167, 19.74], [-0.477, 0.251, 19.768], [-11.462, 0.251, 19.708], [-9.331, 1.143, 18.087], [-3.86, 1.13, 18.262], [-14.827, 1.187, 18.181], [-9.94, 3.986, 18.1], [-4.419, 3.965, 18.26], [-15.388, 4.009, 18.177], [-8.266, 2.84, 17.725], [-2.777, 2.81, 17.775], [-13.73, 2.862, 17.737], [-11.017, 5.689, 17.71], [-5.5, 5.646, 17.77], [-16.482, 5.681, 17.763], [-7.188, 4.551, 17.32], [-1.702, 4.56, 17.399], [-12.716, 4.608, 17.306], [-6.546, 1.735, 17.387], [-1.074, 1.72, 17.343], [-12.052, 1.763, 17.308], [-8.19, 0.296, 15.735], [-2.664, 0.288, 15.753], [-13.698, 0.318, 15.706], [-5.583, 3.127, 15.742], [-0.08, 3.135, 15.75], [-11.049, 3.147, 15.713], [-8.79, 2.623, 15.746], [-3.319, 2.611, 15.792], [-14.313, 2.636, 15.763], [-10.447, 5.468, 15.741], [-4.93, 5.449, 15.791], [-15.957, 5.462, 15.776], [-6.586, 1.678, 14.225], [-1.099, 1.68, 14.229], [-12.089, 1.695, 14.207], [-7.151, 4.518, 14.22], [-1.661, 4.51, 14.233], [-12.662, 4.53, 14.204], [-11.002, 0.001, 13.765], [-5.498, -0.009, 13.785], [-16.502, -0.006, 13.777], [-8.241, 2.828, 13.766], [-2.751, 2.824, 13.784], [-13.746, 2.838, 13.774], [-9.915, 3.964, 13.368], [-4.422, 3.954, 13.382], [-15.421, 3.964, 13.368], [-9.325, 1.129, 13.36], [-3.824, 1.118, 13.38], [-14.826, 1.125, 13.378], [-8.324, 5.364, 11.799], [-2.827, 5.364, 11.799], [-13.822, 5.364, 11.799], [-10.917, 2.528, 11.799], [-5.42, 2.528, 11.799], [-16.415, 2.528, 11.799], [-7.674, 3.053, 11.799], [-2.176, 3.053, 11.799], [-13.171, 3.053, 11.799], [-6.07, 0.218, 11.799], [-0.573, 0.218, 11.799], [-11.568, 0.218, 11.799], [-9.342, 1.143, 10.271], [-3.844, 1.143, 10.271], [-14.84, 1.143, 10.271], [-9.901, 3.978, 10.271], [-4.403, 3.978, 10.271], [-15.398, 3.978, 10.271], [-8.247, 2.826, 9.84], [-2.749, 2.826, 9.84], [-13.744, 2.826, 9.84], [-10.996, 5.661, 9.84], [-5.498, 5.661, 9.84], [-0.001, 5.661, 9.84], [-7.147, 4.507, 9.361], [-1.65, 4.507, 9.361], [-12.645, 4.507, 9.361], [-6.598, 1.672, 9.36], [-1.101, 1.672, 9.36], [-12.096, 1.672, 9.36], [-8.132, 0.289, 7.794], [-2.634, 0.289, 7.794], [-13.629, 0.289, 7.794], [-5.614, 3.124, 7.794], [-0.117, 3.124, 7.794], [-11.112, 3.124, 7.794], [-8.832, 2.62, 7.878], [-3.335, 2.62, 7.878], [-14.33, 2.62, 7.878], [-10.412, 5.455, 7.878], [-4.914, 5.455, 7.878], [-15.909, 5.455, 7.878], [-6.672, 1.606, 6.255], [-1.174, 1.606, 6.255], [-12.169, 1.606, 6.255], [-7.075, 4.441, 6.255], [-1.578, 4.441, 6.255], [-12.573, 4.441, 6.255], [-10.898, 0.029, 5.933], [-5.401, 0.029, 5.933], [-16.396, 0.029, 5.933], [-8.346, 2.864, 5.933], [-2.848, 2.864, 5.933], [-13.843, 2.864, 5.933], [-9.98, 3.944, 5.5], [-4.482, 3.944, 5.5], [-15.477, 3.944, 5.5], [-9.265, 1.109, 5.5], [-3.767, 1.109, 5.5], [-14.762, 1.109, 5.5], [-16.754, 6.214, 21.969], [-12.315, 6.205, 22.043], [-8.38, 6.202, 22.338], [-20.555, 6.344, 22.35], [-16.56, 3.352, 22.364], [-12.63, 3.351, 21.933], [-8.164, 3.394, 21.975], [-20.854, 3.505, 22.345], [-18.673, 4.726, 22.386], [-14.58, 4.909, 22.349], [-10.382, 4.631, 22.269], [-6.143, 5.144, 21.567], [-18.775, 7.97, 21.548], [-14.556, 7.473, 22.299], [-10.351, 7.767, 22.371], [-6.256, 7.564, 22.38], [-18.641, 6.272, 24.379], [-14.426, 6.202, 24.498], [-10.407, 6.205, 24.421], [-6.298, 6.15, 24.407], [-18.583, 3.316, 24.416], [-14.539, 3.372, 24.428], [-10.427, 3.378, 24.505], [-6.274, 3.433, 24.383], [-16.572, 4.896, 24.353], [-12.452, 4.737, 24.172], [-8.372, 4.714, 24.338], [-20.647, 4.812, 24.462], [-16.521, 7.51, 24.343], [-12.453, 7.665, 24.192], [-8.327, 7.699, 24.356], [-20.744, 7.665, 24.461], [-16.572, 6.212, 26.577], [-12.449, 6.212, 26.577], [-8.326, 6.212, 26.577], [-20.695, 6.212, 26.577], [-16.572, 3.377, 26.577], [-12.449, 3.377, 26.577], [-8.326, 3.377, 26.577], [-20.695, 3.377, 26.577], [-18.633, 4.795, 26.577], [-14.51, 4.795, 26.577], [-10.387, 4.795, 26.577], [-6.264, 4.795, 26.577], [-18.633, 7.63, 26.577], [-14.51, 7.63, 26.577], [-10.387, 7.63, 26.577], [-6.264, 7.63, 26.577], [-18.633, 6.212, 28.674], [-14.51, 6.212, 28.674], [-10.387, 6.212, 28.674], [-6.264, 6.212, 28.674], [-18.633, 3.377, 28.674], [-14.51, 3.377, 28.674], [-10.387, 3.377, 28.674], [-6.264, 3.377, 28.674], [-16.572, 4.795, 28.674], [-12.449, 4.795, 28.674], [-8.326, 4.795, 28.674], [-20.695, 4.795, 28.674], [-16.572, 7.63, 28.674], [-12.449, 7.63, 28.674], [-8.326, 7.63, 28.674], [-20.695, 7.63, 28.674]]}, "structure_relaxed_by_DFT": {"cell_angstrom": [[0.0, 5.67, 0.0], [-16.493, 0.0, 0.0], [0.0, 0.0, 34.174]], "elements": ["Ca", "Ca", "Ca", "Ca", "Ca", "Ca", "O", "O", "O", "O", "O", "O", "O", "O", "O", "O", "O", "O", "Sn", "Sn", "Sn", "Sn", "Sn", "Sn", "O", "O", "O", "O", "O", "O", "Ca", "Ca", "Ca", "Ca", "Ca", "Ca", "O", "O", "O", "O", "O", "O", "O", "O", "O", "O", "O", "O", "Sn", "Sn", "Sn", "Sn", "Sn", "Sn", "O", "O", "O", "O", "O", "O", "Ca", "Ca", "Ca", "Ca", "Ca", "Ca", "O", "O", "O", "O", "O", "O", "O", "O", "O", "O", "O", "O", "Sn", "Sn", "Sn", "Sn", "Sn", "Sn", "O", "O", "O", "O", "O", "O", "Ca", "Ca", "Ca", "Ca", "Ca", "Ca", "O", "O", "O", "O", "O", "O", "O", "O", "O", "O", "O", "O", "Sn", "Sn", "Sn", "Sn", "Sn", "Sn", "O", "O", "O", "O", "O", "O", "Pd", "Pd", "Pd", "Pd", "Pd", "Pd", "Pd", "Pd", "Cu", "Cu", "Cu", "Cu", "Cu", "Cu", "Cu", "Cu", "Pd", "Pd", "Pd", "Pd", "Pd", "Pd", "Pd", "Pd", "Cu", "Cu", "Cu", "Cu", "Cu", "Cu", "Cu", "Cu", "Pd", "Pd", "Pd", "Pd", "Pd", "Pd", "Pd", "Pd", "Cu", "Cu", "Cu", "Cu", "Cu", "Cu", "Cu", "Cu", "Pd", "Pd", "Pd", "Pd", "Pd", "Pd", "Pd", "Pd", "Cu", "Cu", "Cu", "Cu", "Cu", "Cu", "Cu", "Cu"], "positions_angstrom": [[-8.335, 5.332, 19.503], [-2.696, 5.297, 19.574], [-13.7, 5.339, 19.516], [-11.014, 2.489, 19.519], [-5.592, 2.464, 19.575], [0.05, 2.504, 19.515], [-7.789, 3.072, 19.684], [-2.188, 2.997, 19.696], [-13.185, 3.097, 19.652], [-6.094, 0.154, 19.702], [-0.513, 0.249, 19.686], [-11.519, 0.248, 19.645], [-9.339, 1.132, 18.081], [-3.844, 1.1, 18.194], [-14.824, 1.153, 18.131], [-9.94, 3.971, 18.095], [-4.427, 3.934, 18.192], [-15.405, 3.98, 18.117], [-8.264, 2.827, 17.71], [-2.768, 2.794, 17.738], [-13.729, 2.841, 17.702], [-11.024, 5.672, 17.691], [-5.501, 5.63, 17.743], [-16.49, 5.666, 17.724], [-7.184, 4.533, 17.27], [-1.697, 4.534, 17.332], [-12.698, 4.567, 17.232], [-6.56, 1.703, 17.331], [-1.082, 1.698, 17.271], [-12.066, 1.728, 17.233], [-8.18, 0.303, 15.726], [-2.671, 0.29, 15.74], [-13.689, 0.318, 15.697], [-5.586, 3.127, 15.738], [-0.081, 3.139, 15.731], [-11.059, 3.15, 15.703], [-8.802, 2.614, 15.731], [-3.33, 2.599, 15.759], [-14.325, 2.62, 15.731], [-10.429, 5.454, 15.724], [-4.929, 5.435, 15.762], [-15.945, 5.45, 15.743], [-6.582, 1.686, 14.204], [-1.092, 1.69, 14.199], [-12.08, 1.702, 14.18], [-7.16, 4.526, 14.196], [-1.669, 4.52, 14.207], [-12.667, 4.538, 14.178], [-10.998, 0.002, 13.763], [-5.497, -0.008, 13.778], [-16.5, -0.004, 13.769], [-8.244, 2.831, 13.764], [-2.754, 2.827, 13.777], [-13.748, 2.838, 13.766], [-9.914, 3.967, 13.347], [-4.419, 3.961, 13.355], [-15.419, 3.969, 13.345], [-9.326, 1.133, 13.342], [-3.83, 1.125, 13.356], [-14.829, 1.131, 13.352], [-8.324, 5.364, 11.799], [-2.827, 5.364, 11.799], [-13.822, 5.364, 11.799], [-10.917, 2.528, 11.799], [-5.42, 2.528, 11.799], [-16.415, 2.528, 11.799], [-7.674, 3.053, 11.799], [-2.176, 3.053, 11.799], [-13.171, 3.053, 11.799], [-6.07, 0.218, 11.799], [-0.573, 0.218, 11.799], [-11.568, 0.218, 11.799], [-9.342, 1.143, 10.271], [-3.844, 1.143, 10.271], [-14.84, 1.143, 10.271], [-9.901, 3.978, 10.271], [-4.403, 3.978, 10.271], [-15.398, 3.978, 10.271], [-8.247, 2.826, 9.84], [-2.749, 2.826, 9.84], [-13.744, 2.826, 9.84], [-10.996, 5.661, 9.84], [-5.498, 5.661, 9.84], [-0.001, 5.661, 9.84], [-7.147, 4.507, 9.361], [-1.65, 4.507, 9.361], [-12.645, 4.507, 9.361], [-6.598, 1.672, 9.36], [-1.101, 1.672, 9.36], [-12.096, 1.672, 9.36], [-8.132, 0.289, 7.794], [-2.634, 0.289, 7.794], [-13.629, 0.289, 7.794], [-5.614, 3.124, 7.794], [-0.117, 3.124, 7.794], [-11.112, 3.124, 7.794], [-8.832, 2.62, 7.878], [-3.335, 2.62, 7.878], [-14.33, 2.62, 7.878], [-10.412, 5.455, 7.878], [-4.914, 5.455, 7.878], [-15.909, 5.455, 7.878], [-6.672, 1.606, 6.255], [-1.174, 1.606, 6.255], [-12.169, 1.606, 6.255], [-7.075, 4.441, 6.255], [-1.578, 4.441, 6.255], [-12.573, 4.441, 6.255], [-10.898, 0.029, 5.933], [-5.401, 0.029, 5.933], [-16.396, 0.029, 5.933], [-8.346, 2.864, 5.933], [-2.848, 2.864, 5.933], [-13.843, 2.864, 5.933], [-9.98, 3.944, 5.5], [-4.482, 3.944, 5.5], [-15.477, 3.944, 5.5], [-9.265, 1.109, 5.5], [-3.767, 1.109, 5.5], [-14.762, 1.109, 5.5], [-16.751, 6.234, 21.916], [-12.3, 6.222, 22.025], [-8.396, 6.233, 22.248], [-20.528, 6.352, 22.23], [-16.505, 3.393, 22.264], [-12.616, 3.375, 21.957], [-8.147, 3.406, 21.922], [-20.844, 3.508, 22.23], [-18.652, 4.717, 22.318], [-14.561, 4.961, 22.286], [-10.369, 4.642, 22.198], [-6.158, 5.164, 21.572], [-18.72, 7.999, 21.543], [-14.542, 7.475, 22.213], [-10.344, 7.802, 22.302], [-6.245, 7.556, 22.307], [-18.626, 6.273, 24.285], [-14.418, 6.221, 24.415], [-10.37, 6.215, 24.314], [-6.274, 6.157, 24.313], [-18.568, 3.321, 24.322], [-14.517, 3.382, 24.314], [-10.398, 3.392, 24.421], [-6.243, 3.436, 24.286], [-16.557, 4.901, 24.272], [-12.429, 4.766, 24.165], [-8.341, 4.722, 24.238], [-20.627, 4.818, 24.352], [-16.509, 7.528, 24.239], [-12.426, 7.665, 24.177], [-8.298, 7.712, 24.274], [-20.721, 7.665, 24.353], [-16.555, 6.221, 26.474], [-12.432, 6.221, 26.474], [-8.308, 6.221, 26.474], [-20.678, 6.221, 26.474], [-16.555, 3.385, 26.474], [-12.432, 3.385, 26.474], [-8.308, 3.385, 26.474], [-20.678, 3.385, 26.474], [-18.616, 4.803, 26.474], [-14.493, 4.803, 26.474], [-10.37, 4.803, 26.474], [-6.247, 4.803, 26.474], [-18.616, 7.638, 26.474], [-14.493, 7.638, 26.474], [-10.37, 7.638, 26.474], [-6.247, 7.638, 26.474], [-18.616, 6.221, 28.571], [-14.493, 6.221, 28.571], [-10.37, 6.221, 28.571], [-6.247, 6.221, 28.571], [-18.616, 3.385, 28.571], [-14.493, 3.385, 28.571], [-10.37, 3.385, 28.571], [-6.247, 3.385, 28.571], [-16.555, 4.803, 28.572], [-12.432, 4.803, 28.572], [-8.308, 4.803, 28.572], [-20.678, 4.803, 28.572], [-16.555, 7.638, 28.572], [-12.432, 7.638, 28.572], [-8.308, 7.638, 28.572], [-20.678, 7.638, 28.572]]}, "run_times": ["search of a film's placings with PET-MAD (184 atoms): 164 s on 16 vCPUs (AMD EPYC).", "r²SCAN+rVV10 relaxation of a slab, 5 runs (64 to 184 atoms): 67 to 1,365 s each on 16 vCPUs (AMD EPYC, Intel Xeon).", "r²SCAN+rVV10 levels of a slab (184 atoms): 807 s on 16 vCPUs (Intel Xeon)."]}